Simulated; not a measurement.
{"formula": "SrMg3Ge2", "space_group": "C2/m", "property": "Bader charges", "method": {"name": "r²SCAN, with Bader's analysis of the density", "program": "our DFT code", "known_error": "In our tests on over 100 crystals, our DFT code's and VASP's mean charges of an element differed by 0.01 e in the median, and by about 0.3 e at most, in perchlorates, where our DFT code's match a calculation with all the electrons."}, "notes": ["Sites are numbered by element in the order of the structure's list, and are given only where an element's atoms differ by 0.05 e or more.", "A Bader charge is not an oxidation state: in a salt it's usually smaller, and in an alloy it also counts how the atoms share the space.", "Our own script averages the atoms' charges, and gives any maximum of the density on a bond between two like atoms of a non-metal or metalloid to those atoms.", "Electrons between the atoms, as in an electride, count as an atom's unless the density has a maximum there."], "values": {"mean_charges_e": {"Sr": 1.37, "Mg": 1.43, "Ge": -2.83}, "charges_of_unlike_sites_e": {"Mg1": 1.31, "Mg2": 1.35, "Mg3": 1.49, "Mg4": 1.46, "Mg5": 1.48, "Ge1": -2.89, "Ge2": -2.99, "Ge3": -2.61}, "mean_basin_volumes_Å3": {"Sr": 21.0, "Mg": 8.2, "Ge": 46.9}}, "structure": {"cell": {"a": 17.956, "b": 4.374, "c": 10.989, "beta": 104.04}, "sites": [["Sr", "2a", 0, 0, 0], ["Sr", "4i", 0.1543, 0, 0.7042], ["Mg", "2d", 0, 0.5, 0.5], ["Mg", "4i", 0.0426, 0, 0.3422], ["Mg", "4i", 0.214, 0, 0.3931], ["Mg", "4i", 0.3229, 0, 0.0264], ["Mg", "4i", 0.3762, 0, 0.7872], ["Ge", "4i", 0.1971, 0, 0.1359], ["Ge", "4i", 0.3567, 0, 0.5329], ["Ge", "4i", 0.4667, 0, 0.2101]], "relaxed_in": "r²SCAN", "starting_structure": "a calculated one from the Alexandria database"}, "ground_state": {"method": "r²SCAN", "program": "our DFT code", "energy_above_hull_meV_per_atom": 51, "magnetic_order": "none"}, "run_times": {"this_property": ["Our DFT code, r²SCAN single point with Bader charges (18 atoms, 240 k-points): 24 s on 16 vCPUs (AMD EPYC)."]}}